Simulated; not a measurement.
{"formula": "Zn4Si2O7(OH)2·H2O", "space_group": "Imm2", "property": "relaxed structure and ground state", "method": {"name": "BEEF-vdW", "program": "VASP 6.6.1", "in_general": "The crystal is relaxed with density functional theory in VASP, a plane-wave PAW code, using BEEF-vdW, a nonlocal van der Waals functional that was trained on molecules, solids and surfaces, with spin. DFT starts from a learned potential's guess (PET-MAD or PET-OMat) where that lies near the starting structure, and from the starting structure too where the guess goes far. A few collinear magnetic orders are tried wherever a moment survives, and the relaxation keeps the starting symmetry unless such an order lowers it. All this is at 0 K, for perfectly ordered crystals, without zero-point energy, spin–orbit coupling or a Hubbard U. VASP gives the energies, forces and stresses, and our own optimiser moves the atoms and the cell, with the stress corrected for the finite cutoff."}, "notes": ["Its formula, as written here, counts as 2 formula units."], "values": {"volume_Å3_per_atom": 12.13, "density_g_per_cm3": 3.3, "formation_energy_eV_per_atom": -1.721, "band_gap_eV": 3.33, "least_direct_gap_eV": 3.5, "magnetic_order": "none"}, "structure": {"cell": {"a": 8.577, "b": 10.841, "c": 5.219}, "sites": [["Zn", "8e", 0.201, 0.1646, 0], ["H", "4c", 0.3719, 0, 0.1674], ["H", "4c", 0.4125, 0, 0.6444], ["Si", "4d", 0, 0.147, 0.5062], ["O", "2a", 0, 0, 0.5823], ["O", "2b", 0, 0.5, 0.0272], ["O", "4c", 0.2991, 0, 0.0265], ["O", "4d", 0, 0.1697, 0.1965], ["O", "8e", 0.158, 0.2054, 0.6355]], "relaxed_in": "BEEF-vdW", "starting_structure": "a measured one from the Crystallography Open Database", "before_relaxation": {"space_group": "Imm2", "cell": {"a": 8.367, "b": 10.73, "c": 5.115}, "sites": [["Zn", "8e", 0.2047, 0.1613, 0], ["H", "4c", 0.374, 0, 0.1904], ["H", "4c", 0.4256, 0, 0.6432], ["Si", "4d", 0, 0.1465, 0.5076], ["O", "2a", 0, 0, 0.5912], ["O", "2b", 0, 0.5, 0.0195], ["O", "4c", 0.305, 0, 0.041], ["O", "4d", 0, 0.1669, 0.1938], ["O", "8e", 0.1602, 0.2055, 0.6362]]}}, "measured": ["Measured at an unlisted temperature: a = 8.367 Å, b = 10.730 Å and c = 5.115 Å (Zeitschrift für Kristallographie, 1977; COD 9008269). The relaxed volume is 5.7% larger. In the measured cell, the relaxed fractional coordinates put every atom within 0.12 Å of its measured place."], "notes_on_the_results": {"notes": ["Relaxed Zn₄Si₂O₇(OH)₂·H₂O (its formula unit is taken as Zn₂H₂SiO₅): space group Imm2, 20 atoms in the primitive cell, 12.13 Å³ per atom, 3.30 g/cm³", "Neighbours: Zn has 4 O (1 at 1.98, 2 at 1.99 and 1 at 2.01 Å) [ZnO₄ tetrahedron]. H1 and H2 have 1 O at 0.97 Å, and face 1 O at 2.18 to 2.22 Å (O–H···O 155 to 170°). Si has 4 O (1 at 1.63 and 3 at 1.64 Å) [SiO₄ tetrahedron, angles 106 to 113°]. O1 has 2 Si at 1.64 Å (152° apart). O2 has 2 H at 0.97 Å (102° apart). O3 has 1 H at 0.97 Å and 2 Zn at 1.98 Å (Zn–O–Zn 129°). O4 and O5 have 1 Si at 1.63 to 1.64 Å and 2 Zn at 1.99 to 2.01 Å. The shortest Zn–Si distance is 3.11 Å, Si–Si 3.19 Å and Zn–Zn 3.31 Å.", "Formation energy: −1.721 eV per atom, from hcp Zn (space group P6_3/mmc), H₂ molecules, Si (space group Fd-3m) and O₂ molecules.", "Magnetism: no moments survive from a start with parallel spins.", "Band gap (BEEF-vdW): 3.33 eV, indirect, from the zone-boundary point k = (0, 0.5, 0.5) to Γ. The least direct gap is 3.50 eV, at Γ. Here k is in the reciprocal axes of the conventional cell."]}, "run_times": {"this_calculation": ["VASP, BEEF-vdW single point (20 atoms, 24 k-points, spin-polarised, light settings): 70 s on 32 vCPUs (AMD EPYC).", "The learned potential PET-OMat, finite-difference Hessian to precondition DFT's relaxation, 2 runs (20 atoms): 12 to 16 s each on 4 vCPUs (AMD EPYC).", "VASP, BEEF-vdW relaxation, 2 runs (20 atoms): 3.3 min (96 k-points, 3 steps) and 4.4 min (24 k-points, 4 steps) on 32 vCPUs (AMD EPYC).", "VASP, BEEF-vdW single point with band energies (20 atoms, 45 k-points, bands at 67 k-points): 2.5 min on 32 vCPUs (AMD EPYC).", "Together these used 6.1 vCPU-hours."]}}